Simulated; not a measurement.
{"formula": "Rb2LiPuCl6", "space_group": "Fm-3m", "property": "relaxed structure and formation energy", "method": {"name": "r²SCAN+U (U = 1 eV on Pu)", "program": "dft", "known_error": "On 18 oxides and halides of Np and Pu in our tests, each left out of the fit of its elements' energies, it missed measured formation enthalpies by 0.04 eV per atom on average, but, partly against estimated enthalpies, it put some halides 0.05 to 0.27 too low."}, "notes": ["A learned potential took the relaxation's first steps, and DFT finished it. No distortion of lower symmetry was looked for, except any that an order of spins or orbitals brings, so the crystal may be unstable against one.", "The values with spin–orbit coupling rest on a further run, with no atom moved and the spins started along c. All the others leave it out.", "The hull is built from a list of measured and predicted phases of these elements, in the same method. Most of those were relaxed by a learned potential and then loosely by DFT, which in a few left the potential's cell as it was.", "The energies of the metals with a U, and of O₂, F₂ and Cl₂, each have a shift that is fitted to measured formation enthalpies.", "The density takes Pu's mass number as 244.", "The formation energy is relative to bcc Rb, bcc Li, Pu's fitted energy and Cl₂'s fitted energy.", "Our list of phases has no other structure of this formula, so none was compared.", "The moments on plutonium are the spins alone, without the orbital moment, which opposes the spin and is usually as large or larger. The real moments on plutonium, and their order, may be quite different, or they may vanish. With five 5f electrons plutonium's real moment is about 1 μB at most, and with six it is zero, so a larger spin here doesn't mean a larger real moment.", "Plutonium has no stable isotope, so this crystal is radioactive.", "The formation energy isn't corrected for spin–orbit coupling.", "In our tests on NpO₂ and PuO₂, the gap in r²SCAN+U was 0.9 to 1.4 eV too narrow (against the measured gaps in McCleskey et al., J. Appl. Phys. 113, 013515, 2013).", "With spin–orbit coupling a gap in r²SCAN+U is usually too narrow, so it needn't be nearer the real one than the gap without.", "r²SCAN+U can choose the wrong magnetic order, or give one to a crystal that really has none."], "caution": "Some of these results are doubtful; see the notes after them.", "structure": {"cell": {"a": 10.501}, "sites": [["Rb", "8c", 0.25, 0.25, 0.25], ["Li", "4a", 0, 0, 0], ["Pu", "4b", 0.5, 0.5, 0.5], ["Cl", "24e", 0.2427, 0, 0]], "relaxed_in": "r²SCAN+U (U = 1 eV on Pu)", "before_relaxation": {"source": "a calculated one from the Alexandria database", "space_group": "Fm-3m", "cell": {"a": 10.591}, "sites": [["Rb", "8c", 0.25, 0.25, 0.25], ["Li", "4a", 0, 0, 0], ["Pu", "4b", 0.5, 0.5, 0.5], ["Cl", "24e", 0.2449, 0, 0]]}}, "values": {"formation_energy_eV_per_atom": -2.308, "energy_above_hull_meV_per_atom": 32, "band_gap_eV": 2.04, "gap_is_direct": true, "least_direct_gap_eV": 2.04, "density_g_per_cm3": 3.64, "volume_Å3_per_atom": 28.95, "magnetic_order": "ferromagnetic", "kind_of_order_is_decided_in_this_method": false, "net_moment_μB_per_formula_unit": 5.0, "band_gap_with_spin_orbit_eV": 1.75, "dimensions_of_bonding": 3, "is_polar": false, "nearest_neighbours_Å": {"Li–Cl": 2.55, "Pu–Cl": 2.7, "Rb–Cl": 3.71}, "neighbours": {"Rb": "12 Cl at 3.71 Å [RbCl₁₂ cuboctahedron]", "Li": "6 Cl at 2.55 Å [LiCl₆ octahedron]", "Pu": "6 Cl at 2.70 Å [PuCl₆ octahedron]", "Cl": "1 Li at 2.55 Å, 1 Pu at 2.70 Å and 4 Rb at 3.71 Å"}, "lowest_mixture_of_other_formulas": [{"formula": "Rb2PuCl5", "space_group": "Pnma", "share_of_atoms": 0.8, "formation_energy_eV_per_atom": -2.41, "structure_is_from": "the Materials Project"}, {"formula": "LiCl", "space_group": "Fm-3m", "share_of_atoms": 0.2, "formation_energy_eV_per_atom": -2.059, "structure_is_from": "the Materials Project"}], "energy_above_that_mixture_meV_per_atom": 32}, "notes_on_the_results": {"notes": ["Through its 6 Cl, Li shares corners with 6 Pu. Through its 6 Cl, Pu shares corners with 6 Li. That count leaves out Rb.", "The magnetic order is undecided, since the lowest states are too close to rank with confidence. The spins lie 7.4 Å or more apart and hardly couple, so they would be paramagnetic at all but the lowest temperatures.", "An order of the f orbitals shifts atoms by up to 0.01 Å, which is averaged out in the structure that is given.", "Occupations of the f shells' natural orbitals, out of 1 for each spin, with U = 1 eV on Pu: Pu, majority 1.00, 0.99 × 4, 0.07 × 2 and minority 0.04 × 3, 0.02 × 3, 0.00. These 5f orbitals are found without spin–orbit coupling, which would mix them, so the real states are combinations of them.", "The electrons with a U may settle in several states, and this is the lowest that a search found in this cell. The orbitals with a U have less symmetry than the starting structure, and the atoms were free to follow.", "The band gap is direct, at X. Both edges of the gap belong to the majority spin. The valence bands are as high at W, to within 0.01 eV."]}, "run_times": {"relaxation_and_ground_state": ["The learned potential PET-OMat, first guess at the structure, which DFT may not use (10 atoms): 7 s on 4 vCPUs (AMD EPYC).", "r²SCAN+U single point, 12 runs (spin-polarised): from 13 s (10 atoms, 16 k-points, light settings) to 47 s (20 atoms, 16 k-points, light settings) on 4 vCPUs (Intel Xeon), summing to 5.2 min.", "r²SCAN+U search for the lowest filling of the orbitals, 3 runs (10 atoms, 2×2×2 k-mesh, spin-polarised, light settings): 12 to 61 s each on 4 vCPUs (Intel Xeon), summing to 92 s.", "r²SCAN+U relaxation, 3 runs (10 atoms, 3×3×3 k-mesh, spin-polarised): from 53 s (2 steps) to 2.5 min (8 steps) on 4 vCPUs (Intel Xeon), summing to 5.5 min.", "r²SCAN+U relaxation, 3 runs (spin-polarised, 2 steps): from 17 s (10 atoms, 128 k-points) to 72 s (20 atoms, 64 k-points) on 16 vCPUs (Intel Xeon), summing to 1.9 min.", "r²SCAN+U single point with band energies, 2 runs (10 atoms, 128 k-points, spin-polarised): 26 s (bands at 28 k-points) and 27 s (bands at 43 k-points) on 16 vCPUs (Intel Xeon).", "r²SCAN+U single point with band energies (10 atoms, 3×3×3 k-mesh, bands at 13 k-points, spin-polarised): 28 s on 4 vCPUs (Intel Xeon).", "r²SCAN+U+SOC single point with band energies, 2 runs (10 atoms, 3×3×3 k-mesh): 55 s (with a search for the band edges over many further k-points) and 56 s (bands at 13 k-points) on 16 vCPUs.", "Together these used 2.1 vCPU-hours."]}}